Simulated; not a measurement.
{"fragment": "H2", "formula": "H2", "covered_by": "O*, 8 in the cell, or 7.9 a nm²", "face": "Rh(111)", "about": "Part of a network of reactions for the thermal atomic layer deposition of Rh on itself. The slab was cut from the crystal at rev-vdW-DF2's lattice (a = 3.811 Å), and is 6.6 Å thick, with its lowest 50% of atoms held. In rev-vdW-DF2's tests of this slab with Cl, CO and an adatom, a finer k-mesh than the energies' moved an energy of adsorption by up to 0.01 eV (0.6%), a wider cell (where the site was the same) by 0.04 eV (2.1%), and more held layers by 0.06 eV (3.0%), where the percentages are of those energies' mean size. The clean slab has no moment in rev-vdW-DF2, but r²SCAN+rVV10 has a magnetic state that is 3 meV an atom lower, which isn't used.", "method": "Plane-wave PAW DFT in our DFT code. rev-vdW-DF2 made the structures and vibrations, from starts that learned potentials proposed, and r²SCAN+rVV10, optB88-vdW and RPBE are single points on those structures. optB88-vdW is close kin to rev-vdW-DF2, so their agreement shows little. RPBE has no dispersion, so it binds large fragments too weakly, to the slab and to each other. A star marks what is adsorbed. Energies are electronic, with no zero-point energy unless they say so. PET-MAD ran with D3 dispersion. The slab is Rh64, with its lowest 32 atoms held, in a cell of 1.01 nm² by 22.5 Å, with a dipole correction. Its k-mesh is 2×2 shifted for structures and 3×3 shifted for energies, which are extrapolated from a Gaussian smearing of 0.2 eV. Each energy had a search for lower electronic states. rev-vdW-DF2's also tested for a magnet, and the other methods have spin only where it found one. In a bond or a structure the slab's atoms are marked (s) and the layer's (l), and z is from the slab's highest atom under the layer alone. Atoms count as bonded within 1.22 times the sum of their covalent radii plus 0.1 Å, and hollows of different stacking aren't told apart. Wavenumbers are with the slab held still, so by the reduced mass the stretch of a bond to one of its atoms is too low, by up to about half where that atom is much the lighter. The layer is held still too, so the stretch of a heavy atom's bond to one of its light atoms can be several times too low. The layer's copies are spectators, and whatever the equation names is added to them. Every structure has that same count, which stay whole on the slab but are arranged anew, and its energy is taken against the layer alone, as its own search arranged it, which needn't be the lowest way. What is added can squeeze the spectators into the rest of a small cell, which can cost more than on a wide face at this coverage. Only a metal atom that is added, bare or in a complex, may bond to spectators, and not if one of its ligands is their like. Any other bond to one counts as another species, and so as another step. Whether such a layer would form, or last at a process's temperature, isn't tested here.", "the_layer_alone_in_rev-vdW-DF2": {"copies_by_their_bonds": {"O to 3 Rh": 8}}, "known_errors": ["Against 9 binding energies of H, O and small molecules on Ru, Rh and Ir, derived from measurements, the mean absolute error was 0.33 eV (29% of the mean size) in rev-vdW-DF2, 0.49 (43%) in r²SCAN+rVV10, 0.33 (29%) in optB88-vdW and 0.29 (25%) in RPBE. In rev-vdW-DF2, all of them were too strong. RPBE's error is mostly that of NH₃ and two alkanes, which it binds too weakly or not at all. In rev-vdW-DF2, 7 differences between them of over 0.2 eV (0.61 on average) were 25% off, and 100% had the right sign. So rev-vdW-DF2 missed our pass mark (0.2 eV and 25%, with differences under 50% off and 85% right in sign). Trends between faces are barely tested. No measured case had a halogen, a precursor or a large ligand, or was on Mo or a compound.", "That check is of clean faces. Among spectators only two values were checked, water's binding among O on Ru and CO's barrier to burning among O on Rh (with 0.44 of a layer, against the measured 0.5), and the mean absolute error was 0.18 eV (20% of the mean size) in rev-vdW-DF2, 0.33 (37%) in r²SCAN+rVV10, 0.18 (21%) in optB88-vdW and 0.27 (30%) in RPBE. These are too few for a pass.", "A lower arrangement may exist. A fragment that is no step's reactant has seldom had such a start.", "Of 161 random states and tops on covered faces, a search twice as long from another seed found one lower by over 0.1 eV for 29 (18%), by 1.12 eV at most, and only a higher one for 25. It found one for 1 of the 2 that had none.", "In 14 random cases with no spin in the narrower cells, VASP's r²SCAN+rVV10 gave the saddles' heights over their two ends within 0.008 eV of this program's on average (1.0% of their mean size), and 0.04 eV at worst."], "search": "The learned potential PET-MAD relaxed 56 starts, and then 48 changes to the lowest. The starts brought the free molecule down onto the layer or into a hole in it, or took its poses from the clean face, so a lower form may lie behind a barrier. Some were set aside, as it left the surface (1 start). Another learned potential relaxed the lowest again. DFT relaxed 6 of the proposed structures.", "reaction": "H2(g) → H2*", "its_energy_eV": {"covered": {"rev-vdW-DF2": -0.07, "r²SCAN+rVV10": -0.08, "optB88-vdW": -0.09, "RPBE": 0.02, "range": "0.11 eV, of values near zero (0.02 eV without RPBE)", "signs": "too near zero to tell"}, "clean": {"rev-vdW-DF2": -0.47, "r²SCAN+rVV10": -0.65, "optB88-vdW": -0.39, "RPBE": -0.22}}, "rise_from_the_clean_face_eV": {"rev-vdW-DF2": 0.39, "r²SCAN+rVV10": 0.57, "optB88-vdW": 0.29, "RPBE": 0.24, "range": "0.33 eV, 89% of their mean size (0.28 eV without RPBE)", "signs": "agree"}, "entrance": "PET-MAD pressed the molecule through the layer onto the slab and lifted it off in several ways, and DFT relaxed only the highest point of the lowest one or two, with the height of its centre held and springs that keep its bonds from stretching far, which can raise it. A point whose layer then moved by over 0.8 Å is passed over, so the easiest way in may be lower. It lay 2.8 Å from the slab, and at 0.34 eV against the free molecule in rev-vdW-DF2. It was still 1.5 Å above the layer there, so that energy probably comes from bending the molecule or rearranging the layer, which weren't told apart. It may be a real cost of getting ready to bind, or may be the search's.", "in_rev-vdW-DF2": {"bonded": "it lies clear of the slab", "bonded_on_the_clean_face": "H to 1 Rh (×2)", "bonds_to_the_slab_Å": "none, and the nearest contact is 3.49 Å", "own_bonds_Å": {"H1–H2": 0.75}, "bader_charge_e": 0.0, "bader_charges_e": {"H1": 0.0, "H2": 0.0}, "work_function_eV": {"the_layer_alone": 6.42, "with_it": 6.4}, "wavenumbers_cm-1": "24 73 140 154 205 4276", "to_the_nearest_spectators_Å": ["H2–O(l) 3.15", "H1–O(l) 3.15", "H2–O(l) 3.23"], "structure_Å": "H1 0.00 0.00 3.32; H2 -0.01 0.75 3.30; O(l) 1.25 2.72 1.18; O(l) 1.25 -1.94 1.18; O(l) -1.45 2.72 1.18"}, "notes": ["H2* is bound differently on the clean face (H to 1 Rh (×2)), so the two faces' values are of unlike states."], "doubts": ["Some of these results are doubtful; see the notes after them."], "notes_on_the_results": {"doubts": ["On PET-MAD 30 of 40 starts of H2* on the clean face broke up, so it may split as it lands. Its state is only the lowest that stayed whole."]}, "run_times": ["a search for a fragment's layers with the learned potential PET-MAD (84 atoms): 712 s on 16 vCPUs (AMD EPYC).", "anneals by molecular dynamics, and relaxations with a learned potential, and not DFT (72 atoms): 113 s on one shared H100.", "relaxations with a learned potential, and not DFT, 2 runs (72 to 74 atoms): 1 s each on one shared H100.", "rev-vdW-DF2 relaxation of a slab in our DFT code, 10 runs (72 to 74 atoms): 29 to 403 s each on 16 vCPUs (AMD EPYC, Intel Xeon).", "rev-vdW-DF2 single point on a slab in our DFT code, with a search for lower electronic states, 4 runs (72 to 74 atoms): 22 to 385 s each on 16 vCPUs (AMD EPYC).", "a search for a fragment's poses with the learned potential PET-MAD (66 atoms): 152 s on 16 vCPUs (AMD EPYC).", "a search for a fragment's poses among spectators with the learned potential PET-MAD, 2 runs (74 atoms): 219 to 275 s each on 16 vCPUs (AMD EPYC).", "r²SCAN+rVV10 single point on a slab in our DFT code, with a search for lower electronic states, 3 runs (72 to 74 atoms): 107 to 363 s each on 16 vCPUs (AMD EPYC, Intel Xeon).", "optB88-vdW single point on a slab in our DFT code, with a search for lower electronic states, 3 runs (72 to 74 atoms): 33 to 78 s each on 16 vCPUs (AMD EPYC).", "RPBE single point on a slab in our DFT code, with a search for lower electronic states, 3 runs (72 to 74 atoms): 30 to 61 s each on 16 vCPUs (AMD EPYC, Intel Xeon).", "rev-vdW-DF2 force constants of an adsorbate by finite differences in our DFT code (74 atoms): 184 s on 16 vCPUs (AMD EPYC).", "rev-vdW-DF2 relaxation with a molecule's height held in our DFT code, with the learned potential PET-MAD choosing the steps, 2 runs (74 atoms): 59 to 92 s each on 16 vCPUs (AMD EPYC)."]}